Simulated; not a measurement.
{"formula": "Au2(SeO3)2(SeO4)", "space_group": "Cmc2_1", "property": "point defect", "of": {"defect": "interstitial Cu"}, "method": {"name": "HSE06 supercell at one k-point, with the atoms held where r²SCAN+rVV10 left them after a search in PBEsol, and corrected for its size", "program": "VASP 6.6.1, with our DFT code for the band gap and the permittivities, and pydefect 0.10.1 for the correction", "known_error": "This sort of defect wasn't checked systematically, but donors' levels deeper than 0.1 eV were 0.3 eV from measured ones on average, and anion vacancies' 0.5 eV."}, "notes": ["Charges from +3 to −1 were calculated, in a supercell of 90 atoms whose images lie 10.4 Å apart. There, at one mean-value k-point, away from Γ, VASP relaxed ten defect structures with PBEsol, and then, with r²SCAN+rVV10, the best at each charge that the defect held. A relaxation stops, often at its first step in the second functional, once it is predicted to gain under 4 meV more in the first or 8 meV in the second, and that gain is counted. One that runs out of steps may have up to 50 meV left. The size correction (after Kumagai and Oba) uses a static permittivity of 4.3 to 8.4 by axis.", "VASP then ran HSE06 on three of the defect's structures and on the perfect cell, with the atoms held. Those are the states that were stable in r²SCAN or might become so, with any other spin that lay lowest in PBEsol but that neither of the two could hold, and the hybrid hasn't tested any other charge. The valence-band top is the perfect cell's highest level, moved by r²SCAN's step from its k-point to the true top, and the gap of 2.7 eV is HSE06's by our DFT code. These values leave out spin–orbit coupling, which widens the ground state's gap by 0.08 eV.", "Where Cu has a partly filled d or f shell, its levels are less sure, since its structures and spins come from semilocal functionals, and a hybrid too can misplace such a shell.", "Each charge's spin was chosen at a k-point that splits degenerate levels, and in PBEsol unless another came close there, so a higher one may be the true one. Only its likeliest places were calculated, so a lower one may have been missed. Only the nearest neighbours are listed, so longer bonds may be left out.", "The remaining notes are on the crystal's structure and ground state.", "In our tests on compounds of Rh, Ir, Pd, Pt or Au with oxygen or a halogen, the gap in r²SCAN+rVV10 was typically 30 to 50% narrower than HSE06's, which may itself be too wide."], "caution": "Some of these results are doubtful; see the notes after them.", "values": {"host_band_gap_eV": 2.67, "stable_charges": [2, 1, 0], "further_charges_may_be_stable": true, "transition_levels": [{"charges": "+2/+1", "above_valence_band_eV": 1.19, "below_conduction_band_eV": 1.48}, {"charges": "+1/0", "above_valence_band_eV": null, "below_conduction_band_eV": null}]}, "structure": {"cell": {"a": 16.738, "b": 6.293, "c": 8.269}, "sites": [["Au", "8b", 0.1597, 0.0324, 0], ["Se", "4a", 0, 0.1351, 0.6558], ["Se", "8b", 0.1605, 0.4587, 0.3785], ["O", "4a", 0, 0.2349, 0.476], ["O", "4a", 0, 0.2897, 0.8111], ["O", "8b", 0.0793, 0.0362, 0.1783], ["O", "8b", 0.1533, 0.3461, 0.0219], ["O", "8b", 0.1698, 0.2776, 0.535], ["O", "8b", 0.2402, 0.0287, 0.8212]], "relaxed_in": "r²SCAN+rVV10", "starting_structure": "a measured one from the Crystallography Open Database"}, "ground_state": {"method": "r²SCAN+rVV10", "program": "our DFT code", "energy_above_hull_meV_per_atom": 8, "magnetic_order": "none"}, "notes_on_the_results": {"notes": ["As the Fermi level rises through the gap, the defect's charge goes from +2 to +1, then 0. (+2/+1) lies 1.19 eV above the valence-band top and 1.48 eV below the conduction-band bottom. (+1/0) isn't settled: at a charge of 0, not every starting structure settled in the search for a distortion that traps its electron. It isn't known whether the defect can turn negative.", "Counting from the valence-band top, the study from r²SCAN+rVV10's energies, in the same gap, has (+2/+1) at 0.96 eV; (+1/0) at 2.36 eV. That study's energy at a charge of 0 isn't plain r²SCAN's, whose self-interaction tends to spread a carrier. The trapped electron's energy is taken from its orbital, as calculated in the same structure without that carrier. Not all of that study's levels are settled.", "At a charge of +1, it has 3 O at 1.91 to 2.11 Å. At a charge of +2, with one unpaired electron and 79% of the atoms' spin on one Cu, it has 4 O at 1.92 to 2.23 Å, and one O atom has moved 0.9 Å towards it.", "At a charge of +1, HSE06 leaves a force of 0.8 eV/Å, net of any in the perfect cell, on an atom, so that state might gain up to some tenths of an eV by relaxing. With self-interaction taken out, the study in r²SCAN traps an electron 0.30 eV from the conduction-band bottom, at a charge of 0. Methods can differ by half an eV or more on such a carrier, even on one structure.", "These further numbers aren't settled. A state at a charge of 0 isn't counted, since a carrier is bound less than in r²SCAN with its self-interaction taken out. If it is counted, then by HSE06's own states, at +2, +1 and 0, (+1/0) lies 0.20 eV below the conduction-band bottom.", "No starting structure put a second electron into the first one's distortion, so a state with two may lie lower than any here, which would deepen its level or add one.", "HSE06 often makes so wide a gap too narrow, by a few tenths of an eV or, in the widest, by over 2 eV, so levels may lie further from one edge or both than is given, and one just inside the true gap may be missed."]}, "run_times": {"this_property": ["Our DFT code, r²SCAN single point (30 atoms, 24 k-points): 29 s on 4 vCPUs (AMD EPYC).", "Our DFT code, r²SCAN single point (30 atoms, 96 k-points): 18 s on 16 vCPUs (AMD EPYC).", "Our DFT code, r²SCAN single point with band energies (30 atoms, 24 k-points, bands at 49 k-points): 26 s on 16 vCPUs (AMD EPYC).", "Our DFT code, r²SCAN single point with band energies, 2 runs (30 atoms): 30 s (24 k-points, bands at 8 k-points) and 31 s (48 k-points, bands at 4 k-points) on 4 vCPUs.", "Our DFT code, HSE06 single point (30 atoms, 48 k-points): 2.3 min on 32 vCPUs (AMD EPYC).", "Our DFT code, r²SCAN DFPT Γ-point phonons, permittivity and Born charges with their ground state (30 atoms, 48 k-points, further k-points of its own for the field's response): 12 s on one H100 GPU.", "pydefect, finite-size charge corrections, 20 runs: 2 to 3 s each on 4 vCPUs, summing to 46 s.", "Its runs, timed or not, include those on the perfect crystal, and the semilocal search for the defect's structures."]}}